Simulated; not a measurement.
{"formula": "RuC4O4", "space_group": "Ibam", "property": "Seebeck coefficient against doping and temperature", "of": {"carriers": "electrons"}, "method": {"name": "Boltzmann equation at a constant relaxation time, on r²SCAN's bands with spin–orbit coupling and without rVV10", "program": "The DFT code and BoltzTraP2 26.3.1", "known_error": "In our only tests with gaps over 1 eV in r²SCAN, on three oxides and TiCoSb, whose gaps reach 2.2 eV, it fell short of all 14 measured coefficients, typically by a third."}, "notes": ["BoltzTraP2 interpolated the bands from 243 k-points that symmetry leaves distinct, and misses further points near the edges by about 1 meV.", "Each mass is that of one parabolic band with as many electrons and the same conductivity or Seebeck coefficient.", "The values without an axis are for grains of all orientations side by side.", "While one sign of carrier conducts, the coefficient depends on how the relaxation time changes with energy, and not on its length. The second set of values has scattering in proportion to the density of states, which in doped crystals missed measurements by more, nearly always falling short, and sometimes had the wrong sign.", "Doping only moves the Fermi level in the static crystal's bands, which is crude at 10²¹ per cm³. Phonon drag and polarons are left out, and whether the crystal can be so doped or so heated isn't calculated.", "The remaining notes are on the crystal's structure and ground state.", "The gap in r²SCAN+rVV10 is typically 20 to 30% too narrow, by our tests."], "caution": "Some of these results are doubtful; see the notes after them.", "values": {"net_doping_per_cm3": [1e+18, 1e+19, 1e+20, 1e+21], "seebeck_coefficient_microvolt_per_K": {"300 K": [-770, -572, -374, -181], "600 K": [-824, -626, -427, -228], "900 K": [-849, -651, -452, -253]}, "seebeck_coefficient_with_scattering_by_density_of_states_microvolt_per_K": {"300 K": [-723, -525, -330, -154], "600 K": [-809, -610, -412, -218], "900 K": [-842, -644, -445, -247]}, "seebeck_coefficient_by_axis_microvolt_per_K": {"a": {"300 K": [-762, -564, -366, -175], "600 K": [-822, -624, -425, -227], "900 K": [-845, -646, -448, -248]}, "b": {"300 K": [-764, -566, -368, -174], "600 K": [-826, -628, -430, -232], "900 K": [-853, -655, -456, -257]}, "c": {"300 K": [-777, -579, -381, -187], "600 K": [-825, -627, -428, -228], "900 K": [-852, -654, -455, -256]}}, "conductivity_over_relaxation_time_1e18_per_ohm_m_s": {"300 K": [0.012, 0.12, 1.2, 12], "600 K": [0.01, 0.1, 1.0, 9.9], "900 K": [0.0087, 0.087, 0.86, 8.3]}, "conductivity_over_relaxation_time_by_axis_1e18_per_ohm_m_s": {"a": {"300 K": [0.016, 0.16, 1.5, 14], "600 K": [0.012, 0.12, 1.2, 12], "900 K": [0.01, 0.1, 1.0, 9.8]}, "b": {"300 K": [0.0028, 0.028, 0.28, 2.6], "600 K": [0.0023, 0.023, 0.23, 2.2], "900 K": [0.0019, 0.019, 0.19, 1.9]}, "c": {"300 K": [0.019, 0.19, 1.9, 19], "600 K": [0.016, 0.16, 1.6, 16], "900 K": [0.014, 0.14, 1.4, 13]}}, "fermi_level_above_the_conduction_band_bottom_eV": {"300 K": [-0.17, -0.11, -0.05, 0.02], "600 K": [-0.39, -0.27, -0.15, -0.02], "900 K": [-0.62, -0.45, -0.27, -0.08]}, "conductivity_mass_in_electron_masses": {"300 K": [2.3, 2.3, 2.3, 2.4], "600 K": [2.7, 2.7, 2.7, 2.8], "900 K": [3.2, 3.3, 3.3, 3.4]}, "seebeck_mass_in_electron_masses": {"300 K": [8.5, 8.5, 8.5, 8.1], "600 K": [6.5, 6.5, 6.4, 6.1], "900 K": [5.2, 5.2, 5.2, 5.0]}, "highest_power_factor_over_relaxation_time_1e10_W_per_m_K2_s": {"300 K": 39, "600 K": 52, "900 K": 53}, "doping_at_that_power_factor_per_cm3": {"300 K": 1e+21, "600 K": 1e+21, "900 K": 1e+21}, "seebeck_coefficient_at_that_power_factor_microvolt_per_K": {"300 K": -181, "600 K": -228, "900 K": -253}, "gap_of_these_bands_eV": 2.45}, "structure": {"cell": {"a": 6.768, "b": 13.975, "c": 5.726}, "sites": [["Ru", "4c", 0, 0, 0], ["C", "8j", 0.1211, 0.1257, 0], ["C", "8j", 0.2578, 0.9403, 0], ["O", "8j", 0.0904, 0.4045, 0], ["O", "8j", 0.1923, 0.1998, 0]], "relaxed_in": "r²SCAN+rVV10", "starting_structure": "a calculated one from the Materials Project"}, "ground_state": {"method": "r²SCAN+rVV10", "program": "dft", "energy_above_hull_meV_per_atom": 230, "magnetic_order": "none"}, "notes_on_the_results": {"notes": ["The bands have a gap of 2.45 eV, against a gap of 2.45 eV without spin–orbit coupling.", "Within 0.3 eV of their bottom, the conduction bands have minima at the zone-boundary point k = (0, 1, 0) (one valley), at a point near k = (0, 1, 0.33) (2 valleys), at Γ (one valley, 0.02 eV higher), at a point near k = (0, 0.99, 0.29) (2 valleys, 0.04 eV higher) and further off at other points. Here k is in the reciprocal axes of the conventional cell. Valleys with a barrier of under 15 meV between them count as one.", "The highest power factor is sought among the dopings of 10¹⁷ to 10²¹ per cm³ that give the coefficient the carriers' own sign, and leave the Fermi level within 0.5 eV of the gap. At 300, 600 and 900 K it is still rising at one of those limits."]}, "run_times": {"this_property": ["r²SCAN single point, 2 runs (18 atoms): 6 s (32 k-points) and 21 s (147 k-points) on 4 vCPUs.", "r²SCAN single point with band energies (18 atoms, 32 k-points, bands at 62 k-points): 7 s on 16 vCPUs (AMD EPYC).", "r²SCAN single point with band energies (18 atoms, 32 k-points, bands at 15 k-points): 20 s on 4 vCPUs (Intel Xeon).", "r²SCAN+SOC single point with band energies, 3 runs (18 atoms, 32 k-points): from 12 s (bands at 32 k-points) to 52 s (bands at 180 k-points) on 16 vCPUs (AMD EPYC), summing to 88 s.", "BoltzTraP2, band interpolation and Boltzmann transport (18 atoms, 11 bands, 243 irreducible k-points): 5 s on 4 vCPUs (Intel Xeon).", "BoltzTraP2, band interpolation and search for valleys (18 atoms, 11 bands, 243 irreducible k-points): 2 s on 4 vCPUs (Intel Xeon).", "Together these used 29 vCPU-minutes."]}}